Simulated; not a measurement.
{"material": "amorphous SiO₂/largely crystalline HfO₂ with an oxide layer of 75% Ba and 25% Rb", "family": "dipole layers between amorphous silica and largely crystalline hafnia", "design": {"dopant": "Ba", "codopant": "Rb", "share": 25}, "added_cations_1e14_per_cm2": {"Ba": 5.44, "Rb": 1.81}, "method": "Learned potentials made this structure. NEP89 quenched the two films, and PET-MAD relaxed them, and then, with every mass set to 25 u, melted the middle of the stack at 5000 K, held it at 3200 K for 4.5 ps, cooled it to 1400 K in 9 ps and then to 100 K, and relaxed it. r²SCAN at 500 eV (PAW, Γ point, dipole correction) then relaxed it for up to 12 steps, towards 0.12 eV/Å. Atoms tagged 0 stayed where the potentials put them, and those tagged 2 moved as one body. The undoped stacks' and crystalline oxides' values were calculated beforehand in the DFT code, with the same PAW files. A threshold shift is the vacuum step of a blank, which is the same stack with a layer of HfO₂, less this stack's.", "check_against_measurements": "This method missed its check: for six elements, differences between mean shifts were 0.32 V off, where 0.25 was allowed and predicting no change gives 0.44. That supports a large change's direction, and not its size. The other quantities are unchecked. No measured shift was compared for Ba. No measured shift was compared for Rb.", "limits": "There is no silicon channel, gate metal or fixed charge, and the layer was put at the interface by hand. The potentials have no explicit long-range electrostatics. PET-MAD's energies favour large dipoles more than r²SCAN's do, so it probably exaggerates differences between layers. The slab's free faces can set its gap. The melt's height is fixed by an assumed volume for each oxide, which the added thickness mostly repeats.", "note": "This is one small glass. Its step scatters from glass to glass by 0.6 to 1.2 V, depending on the layer, so only the mean of many is a prediction. A state's shares are as the DFT code divides it among the atoms, and another division would give other shares.", "zero_of_the_shifts": "The blank only adds HfO₂ to HfO₂, which should shift nothing, yet its vacuum step lies 0.26 ± 0.05 V from that of the stack with no layer, for an unknown cause. So the zero of these shifts is unsure by about that much, and those from the blank were mostly more negative than the measured ones.", "threshold_shift_of_all_cells_V": {"mean": -1.419, "standard_error": 0.091, "cells": 123, "mean_from_the_stack_with_no_layer": -1.155}, "r2SCAN": {"vacuum_step_hafnia_less_silica_eV": 1.512, "slab_gap_eV": 2.832, "highest_filled_state_shares": {"Si": 0.0, "O": 0.95, "Hf": 0.05, "Ba": 0.0, "Rb": 0.0}, "lowest_empty_state_shares": {"Si": 0.23, "O": 0.7, "Hf": 0.0, "Ba": 0.06, "Rb": 0.01}, "threshold_shift_V": -2.885, "largest_force_left_eV_per_angstrom": 0.076, "dopants": {"Ba": {"effective_coordination_number": 5.72, "oxygen_bond_angstrom": 2.661, "share_of_its_oxygens_on_Si": 0.61, "share_of_its_oxygens_on_Hf": 0.46}, "Rb": {"effective_coordination_number": 4.5, "oxygen_bond_angstrom": 2.792, "share_of_its_oxygens_on_Si": 0.38, "share_of_its_oxygens_on_Hf": 0.62}}, "Si_O_Si_bridges": 44, "oxygens_on_one_Si": 8, "O_O_bonds": 0}, "structure_from_the_learned_potentials": {"cell_angstrom": [10.5, 10.5, 29.0], "elements": "Si Si Si O Si O Si O O O O Si Si Si Si O O Si O Si Si O O Si O Si O O Si O O Si O Si O Si Si O Si Si Si O O O O O O O O Si O O O O Si O O O O O O O O O O O O O O O O O O Hf Hf O O O O O O O O O Hf O O O O O O O O Hf O O O Hf O Hf O O Hf O Hf Hf Hf O O O Hf O O Hf Hf O O Hf O O Hf Hf O O O Hf Hf O O Hf Hf O Hf O O O O Hf Hf O O Hf O O O Ba Rb O O Ba Ba O O Ba O Ba Ba O Rb", "tags": "101111000111011101011101101001101000010001110000010101001001000001010111211112112111222122212111221211221122222222112222112121111211212112121221111111111111111", "positions_angstrom": [[2.941, 6.244, 11.17], [4.583, 10.281, 5.938], [5.737, 5.807, 10.744], [6.477, 9.824, 10.382], [9.454, 8.535, 14.546], [8.281, 3.979, 9.949], [7.96, 3.932, 8.324], [3.571, 0.845, 5.18], [2.392, 4.998, 7.442], [1.811, 2.27, 11.677], [5.882, 6.843, 9.497], [8.911, 5.366, 13.998], [2.43, 1.911, 5.697], [2.183, 0.761, 11.198], [5.345, 2.757, 10.248], [2.864, 0.754, 9.641], [4.439, 0.126, 7.541], [2.97, 3.32, 12.169], [9.932, 1.533, 7.196], [8.498, 5.201, 11.022], [7.507, 0.481, 10.629], [4.561, 6.402, 11.673], [4.771, 2.489, 8.719], [9.908, 9.722, 11.612], [5.511, 4.347, 10.19], [3.667, 1.329, 8.342], [3.179, 6.365, 9.523], [2.744, 3.464, 5.269], [8.448, 7.494, 6.495], [10.14, 9.138, 13.127], [3.243, 10.441, 12.06], [3.612, 7.319, 6.225], [3.265, 3.325, 13.703], [7.721, 10.218, 5.756], [0.664, 5.128, 5.576], [2.115, 6.365, 8.274], [6.062, 6.389, 7.964], [8.523, 0.081, 11.873], [2.249, 4.91, 5.817], [8.604, 1.15, 8.05], [9.87, 1.815, 5.592], [4.27, 2.585, 11.432], [0.754, 6.639, 9.065], [8.94, 6.378, 10.036], [9.361, 3.34, 5.255], [0.924, 1.578, 5.128], [7.606, 2.42, 7.865], [9.434, 7.773, 7.773], [8.337, 8.736, 5.454], [9.872, 7.444, 9.302], [4.711, 6.505, 7.103], [6.622, 1.895, 10.761], [7.852, 10.403, 7.369], [8.14, 9.326, 15.054], [9.651, 4.77, 5.999], [9.295, 4.494, 7.571], [9.838, 8.684, 10.347], [6.132, 10.405, 5.411], [3.072, 6.178, 5.169], [7.356, 5.096, 14.344], [4.128, 8.732, 5.639], [7.008, 7.414, 7.189], [8.808, 6.131, 5.664], [6.715, 4.896, 7.953], [2.352, 7.602, 7.235], [0.72, 0.079, 11.232], [8.712, 0.802, 5.013], [2.193, 7.478, 11.74], [2.51, 1.845, 7.324], [8.743, 0.828, 9.59], [7.074, 5.794, 11.612], [2.539, 4.724, 11.486], [8.692, 1.572, 23.914], [3.14, 6.644, 19.855], [8.544, 10.046, 19.85], [9.892, 5.059, 20.332], [2.319, 4.877, 19.301], [8.662, 3.323, 21.959], [1.654, 2.209, 19.862], [4.131, 7.059, 15.142], [1.007, 8.558, 23.987], [4.703, 8.083, 20.247], [1.589, 10.479, 18.36], [6.53, 1.421, 16.366], [4.816, 5.06, 22.443], [8.695, 8.565, 23.923], [8.659, 10.312, 21.967], [1.296, 2.219, 16.973], [5.936, 3.314, 22.147], [3.446, 1.565, 23.926], [8.665, 6.823, 21.958], [4.736, 1.714, 20.322], [0.692, 6.817, 22.158], [5.605, 1.439, 18.571], [6.333, 8.045, 17.421], [9.576, 3.279, 18.208], [3.448, 8.556, 23.914], [7.406, 6.814, 23.54], [5.423, 9.409, 15.258], [10.072, 5.069, 22.445], [7.555, 5.547, 19.232], [4.263, 6.649, 18.072], [7.4, 3.318, 23.54], [3.413, 6.794, 21.966], [9.125, 6.856, 19.746], [4.321, 8.194, 16.71], [10.072, 8.564, 22.456], [3.406, 10.317, 21.969], [3.407, 3.305, 21.96], [3.446, 5.052, 23.92], [10.072, 1.566, 22.452], [1.005, 1.567, 23.982], [1.002, 5.066, 23.978], [7.403, 10.316, 23.548], [6.028, 6.992, 19.214], [1.669, 7.559, 18.961], [0.684, 3.316, 22.161], [2.157, 10.312, 23.557], [6.256, 8.562, 23.971], [0.685, 10.314, 22.174], [8.48, 3.574, 19.852], [3.291, 3.233, 19.844], [6.251, 5.065, 23.969], [9.63, 10.255, 18.136], [8.692, 5.073, 23.91], [2.852, 0.779, 17.013], [6.836, 9.934, 16.564], [6.875, 2.938, 18.896], [2.876, 0.654, 15.093], [2.155, 6.808, 23.55], [0.654, 8.749, 17.726], [9.99, 8.652, 20.329], [4.815, 1.566, 22.449], [7.538, 8.194, 19.849], [6.253, 1.571, 23.972], [9.352, 1.552, 20.216], [2.45, 8.866, 16.666], [4.824, 8.56, 22.447], [0.308, 1.569, 18.594], [5.931, 10.315, 22.163], [9.784, 7.141, 17.915], [2.156, 3.312, 23.548], [5.938, 6.81, 22.149], [4.715, 5.17, 20.308], [3.914, 2.461, 17.911], [7.669, 3.72, 16.508], [4.096, 4.503, 15.947], [7.019, 0.003, 18.646], [9.857, 4.62, 15.04], [2.277, 8.755, 14.012], [6.26, 7.395, 13.834], [9.039, 7.03, 14.04], [0.115, 8.585, 15.637], [4.241, 8.966, 10.075], [4.633, 10.336, 17.556], [0.753, 5.049, 17.315], [4.939, 1.176, 13.891], [9.298, 4.924, 12.393], [0.528, 2.118, 14.291]]}, "structure_after_r2SCAN": {"cell_angstrom": [10.5, 10.5, 29.0], "elements": "Si Si Si O Si O Si O O O O Si Si Si Si O O Si O Si Si O O Si O Si O O Si O O Si O Si O Si Si O Si Si Si O O O O O O O O Si O O O O Si O O O O O O O O O O O O O O O O O O Hf Hf O O O O O O O O O Hf O O O O O O O O Hf O O O Hf O Hf O O Hf O Hf Hf Hf O O O Hf O O Hf Hf O O Hf O O Hf Hf O O O Hf Hf O O Hf Hf O Hf O O O O Hf Hf O O Hf O O O Ba Rb O O Ba Ba O O Ba O Ba Ba O Rb", "tags": "101111000111011101011101101001101000010001110000010101001001000001010111211112112111222122212111221211221122222222112222112121111211212112121221111111111111111", "positions_angstrom": [[2.958, 6.191, 11.148], [4.583, 10.281, 5.938], [5.768, 5.782, 10.754], [6.53, 9.807, 10.328], [9.451, 8.279, 14.504], [8.286, 3.95, 9.925], [7.96, 3.932, 8.324], [3.571, 0.845, 5.18], [2.392, 4.998, 7.442], [1.85, 2.216, 11.667], [5.902, 6.821, 9.5], [9.003, 5.117, 13.922], [2.43, 1.911, 5.697], [2.204, 0.706, 11.2], [5.367, 2.732, 10.256], [2.855, 0.722, 9.618], [4.439, 0.126, 7.541], [3.006, 3.27, 12.171], [9.932, 1.533, 7.196], [8.526, 5.162, 10.998], [7.55, 0.461, 10.622], [4.575, 6.375, 11.659], [4.771, 2.489, 8.719], [9.921, 9.645, 11.629], [5.538, 4.324, 10.199], [3.667, 1.329, 8.342], [3.195, 6.337, 9.495], [2.744, 3.464, 5.269], [8.448, 7.494, 6.495], [10.088, 8.934, 13.081], [3.289, 10.368, 12.006], [3.612, 7.319, 6.225], [3.31, 3.299, 13.698], [7.721, 10.218, 5.756], [0.664, 5.128, 5.576], [2.115, 6.365, 8.274], [6.062, 6.389, 7.964], [8.565, 0.057, 11.858], [2.249, 4.91, 5.817], [8.604, 1.15, 8.05], [9.87, 1.815, 5.592], [4.3, 2.532, 11.425], [0.747, 6.614, 9.041], [8.929, 6.351, 10.0], [9.361, 3.34, 5.255], [0.924, 1.578, 5.128], [7.606, 2.42, 7.865], [9.434, 7.773, 7.773], [8.337, 8.736, 5.454], [9.872, 7.423, 9.298], [4.711, 6.505, 7.103], [6.656, 1.869, 10.725], [7.852, 10.403, 7.369], [8.114, 9.026, 14.996], [9.651, 4.77, 5.999], [9.295, 4.494, 7.571], [9.855, 8.678, 10.305], [6.132, 10.405, 5.411], [3.072, 6.178, 5.169], [7.468, 4.727, 14.238], [4.128, 8.732, 5.639], [7.008, 7.414, 7.189], [8.808, 6.131, 5.664], [6.715, 4.896, 7.953], [2.352, 7.602, 7.235], [0.746, 0.009, 11.305], [8.712, 0.802, 5.013], [2.185, 7.427, 11.672], [2.51, 1.845, 7.324], [8.782, 0.83, 9.579], [7.114, 5.77, 11.607], [2.583, 4.663, 11.441], [8.653, 1.313, 23.809], [3.102, 6.381, 19.766], [8.493, 9.792, 19.759], [9.86, 4.804, 20.207], [2.354, 4.62, 19.101], [8.622, 3.064, 21.854], [1.6, 2.033, 19.777], [3.96, 6.858, 15.152], [0.968, 8.299, 23.882], [4.651, 7.83, 20.146], [1.541, 10.222, 18.428], [6.499, 1.096, 16.165], [4.777, 4.802, 22.339], [8.656, 8.306, 23.818], [8.62, 10.053, 21.862], [1.194, 1.859, 16.874], [5.897, 3.055, 22.042], [3.407, 1.306, 23.821], [8.625, 6.564, 21.853], [4.739, 1.476, 20.216], [0.652, 6.558, 22.053], [5.562, 1.192, 18.471], [6.289, 7.749, 17.299], [9.545, 3.034, 18.141], [3.408, 8.297, 23.809], [7.366, 6.555, 23.435], [5.372, 9.138, 15.18], [10.032, 4.81, 22.34], [7.504, 5.284, 19.206], [4.243, 6.416, 18.007], [7.361, 3.059, 23.435], [3.373, 6.535, 21.861], [9.076, 6.608, 19.672], [4.234, 7.998, 16.714], [10.033, 8.305, 22.352], [3.367, 10.058, 21.864], [3.368, 3.046, 21.855], [3.406, 4.793, 23.815], [10.033, 1.307, 22.347], [0.966, 1.308, 23.877], [0.963, 4.807, 23.873], [7.364, 10.057, 23.443], [5.992, 6.727, 19.16], [1.667, 7.262, 18.763], [0.645, 3.057, 22.056], [2.117, 10.053, 23.452], [6.217, 8.303, 23.866], [0.646, 10.054, 22.069], [8.406, 3.344, 19.749], [3.267, 2.983, 19.754], [6.212, 4.806, 23.864], [9.562, 10.012, 18.018], [8.653, 4.814, 23.806], [2.774, 0.478, 16.964], [6.803, 9.635, 16.498], [6.85, 2.702, 18.665], [2.884, 0.508, 15.017], [2.116, 6.549, 23.446], [0.592, 8.538, 17.689], [9.969, 8.41, 20.191], [4.776, 1.307, 22.345], [7.488, 7.952, 19.756], [6.214, 1.312, 23.868], [9.281, 1.295, 20.116], [2.405, 8.827, 16.596], [4.784, 8.301, 22.342], [0.261, 1.308, 18.555], [5.892, 10.056, 22.058], [9.707, 6.932, 17.833], [2.117, 3.053, 23.444], [5.898, 6.551, 22.044], [4.677, 4.92, 20.202], [3.848, 2.16, 17.829], [7.833, 3.199, 16.296], [4.03, 4.301, 16.108], [6.982, -0.237, 18.538], [10.005, 4.362, 14.891], [2.294, 8.632, 13.994], [6.224, 7.003, 14.043], [9.054, 6.774, 14.008], [0.127, 8.338, 15.57], [4.269, 8.939, 10.11], [4.617, 10.072, 17.47], [0.675, 4.846, 17.28], [4.959, 1.019, 13.939], [9.381, 4.798, 12.291], [0.607, 1.911, 14.236]]}, "run_times": ["melt and quench of 2 cells with the learned potential PET-MAD, 64 runs (159 atoms): 1,761 to 6,635 s each on 4 vCPUs (AMD EPYC, Intel Xeon).", "r²SCAN relaxation, 123 runs (159 atoms): 126 to 4,817 s each on 16 vCPUs (AMD EPYC, Intel Xeon).", "HSE06 single point, 4 runs (159 atoms): 655 to 1,001 s each on 16 vCPUs (Intel Xeon)."]}